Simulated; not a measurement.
{"formula": "Y5In", "space_group": "Cmmm", "property": "a calculation that gave no result", "of": {"calculation": "magnetocrystalline anisotropy", "settings": {"functional": "r2SCAN", "self-consistent": false}}, "method": {"name": "magnetocrystalline anisotropy, for the crystal as relaxed in r²SCAN", "program": "dft"}, "caution": "The crystal's structure or ground state is in some doubt; see the notes after the results.", "structure": {"cell": {"a": 4.921, "b": 15.228, "c": 4.895}, "sites": [["Y", "2a", 0, 0, 0], ["Y", "4i", 0, 0.3332, 0], ["Y", "4j", 0, 0.1586, 0.5], ["In", "2c", 0.5, 0, 0.5]], "relaxed_in": "r²SCAN", "starting_structure": "a calculated one from the Alexandria database"}, "ground_state": {"method": "r²SCAN", "program": "dft", "energy_above_hull_meV_per_atom": 66, "magnetic_order": "antiferromagnetic", "kind_of_order_is_decided_in_this_method": false}, "notes_on_the_results": {"notes": ["The anisotropy is not settled, since the spins' response to spin–orbit coupling could not be solved.", "The remaining notes are on the crystal's structure and ground state.", "The magnetic order is undecided, since the lowest states are too close to rank with confidence. DFT often gives a metal weak moments that the real one lacks, so this one's may not be real."]}, "run_times": {"this_calculation": ["r²SCAN single point with force-theorem magnetic anisotropy, stopped by an error, 2 runs (12 atoms, 108 k-points, spin-polarised): 78 s to 1.9 min each on 16 vCPUs (AMD EPYC)."]}}